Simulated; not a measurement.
{"fragment": "CO2", "formula": "CO2", "covered_by": "CO*, 8 in the cell, or 8.5 a nm²", "face": "NiAl(110)", "about": "Part of a network of reactions for the thermal atomic layer deposition of NiAl on itself. The slab was cut from the crystal at rev-vdW-DF2's lattice (a = 2.881 Å), and is 6.2 Å thick, with its lowest 50% of atoms held and Al and Ni outermost. In rev-vdW-DF2 it had the lowest surface energy of 8 endings of 5 low-index faces that aren't polar, each in its smallest cell, at chemical potentials midway between those of the film's equilibria with its two neighbouring solids. In rev-vdW-DF2's tests of this slab with Cl, CO and an adatom, a finer k-mesh than the energies' moved an energy of adsorption by up to 0.02 eV (1.2%), a wider cell (where the site was the same) by 0.01 eV (1.1%), and more held layers by 0.04 eV (2.9%), where the percentages are of those energies' mean size.", "method": "Plane-wave PAW DFT in our DFT code. rev-vdW-DF2 made the structures and vibrations, from starts that learned potentials proposed, and r²SCAN+rVV10, optB88-vdW and RPBE are single points on those structures. optB88-vdW is close kin to rev-vdW-DF2, so their agreement shows little. RPBE has no dispersion, so it binds large fragments too weakly, to the slab and to each other. A star marks what is adsorbed. Energies are electronic, with no zero-point energy unless they say so. PET-MAD ran with D3 dispersion. The slab is Al32Ni32, with its lowest 32 atoms held, in a cell of 0.94 nm² by 25 Å, with a dipole correction. Its k-mesh is 2×2 shifted for structures and 3×3 for energies, which are extrapolated from a Gaussian smearing of 0.2 eV. Each energy had a search for lower electronic states. rev-vdW-DF2's also tested for a magnet, and the other methods have spin only where it found one. In a bond or a structure the slab's atoms are marked (s) and the layer's (l), and z is from the slab's highest atom under the layer alone. Atoms count as bonded within 1.22 times the sum of their covalent radii plus 0.1 Å, and hollows of different stacking aren't told apart. Wavenumbers are with the slab held still, so by the reduced mass the stretch of a bond to one of its atoms is too low, by up to about half where that atom is much the lighter. The layer is held still too, so the stretch of a heavy atom's bond to one of its light atoms can be several times too low. The layer's copies are spectators, and whatever the equation names is added to them. Every structure has that same count, which stay whole on the slab but are arranged anew, and its energy is taken against the layer alone, as its own search arranged it, which needn't be the lowest way. What is added can squeeze the spectators into the rest of a small cell, which can cost more than on a wide face at this coverage. Only a metal atom that is added, bare or in a complex, may bond to spectators, and not if one of its ligands is their like. Any other bond to one counts as another species, and so as another step. Whether such a layer would form, or last at a process's temperature, isn't tested here.", "the_layer_alone_in_rev-vdW-DF2": {"copies_by_their_bonds": {"C to 1 Ni": 8}}, "known_errors": ["Against 9 binding energies of H, O and small molecules on Ru, Rh and Ir, derived from measurements, the mean absolute error was 0.33 eV (29% of the mean size) in rev-vdW-DF2, 0.49 (43%) in r²SCAN+rVV10, 0.33 (29%) in optB88-vdW and 0.29 (25%) in RPBE. In rev-vdW-DF2, all of them were too strong. RPBE's error is mostly that of NH₃ and two alkanes, which it binds too weakly or not at all. In rev-vdW-DF2, 7 differences between them of over 0.2 eV (0.61 on average) were 25% off, and 100% had the right sign. So rev-vdW-DF2 missed our pass mark (0.2 eV and 25%, with differences under 50% off and 85% right in sign). Trends between faces are barely tested. No measured case had a halogen, a precursor or a large ligand, or was on Mo or a compound.", "That check is of clean faces. Among spectators only two values were checked, water's binding among O on Ru and CO's barrier to burning among O on Rh (with 0.44 of a layer, against the measured 0.5), and the mean absolute error was 0.18 eV (20% of the mean size) in rev-vdW-DF2, 0.33 (37%) in r²SCAN+rVV10, 0.18 (21%) in optB88-vdW and 0.27 (30%) in RPBE. These are too few for a pass.", "A lower arrangement may exist. A fragment that is no step's reactant has seldom had such a start.", "Of 161 random states and tops on covered faces, a search twice as long from another seed found one lower by over 0.1 eV for 29 (18%), by 1.12 eV at most, and only a higher one for 25. It found one for 1 of the 2 that had none.", "In 14 random cases with no spin in the narrower cells, VASP's r²SCAN+rVV10 gave the saddles' heights over their two ends within 0.008 eV of this program's on average (1.0% of their mean size), and 0.04 eV at worst."], "search": "The learned potential PET-MAD relaxed 72 starts, and then 32 changes to the lowest. Some were set aside, as it broke up (4 starts); one of the slab's atoms left its site (1 start). Another learned potential relaxed the lowest again. DFT relaxed 5 of the proposed structures.", "reaction": "CO2(g) → CO2*", "its_energy_eV": {"covered": {"rev-vdW-DF2": -0.19, "r²SCAN+rVV10": -0.24, "optB88-vdW": -0.28, "RPBE": 0.14, "range": "0.42 eV, 198% of their mean size (0.09 eV without RPBE)", "signs": "differ, but only by RPBE's"}, "clean": {"rev-vdW-DF2": -0.7, "r²SCAN+rVV10": -0.89, "optB88-vdW": -0.74, "RPBE": 0.19}}, "rise_from_the_clean_face_eV": {"rev-vdW-DF2": 0.51, "r²SCAN+rVV10": 0.65, "optB88-vdW": 0.46, "RPBE": -0.05, "range": "0.70 eV, 168% of their mean size (0.19 eV without RPBE)", "signs": "differ, but only by RPBE's"}, "in_rev-vdW-DF2": {"bonded": "it lies clear of the slab", "bonded_on_the_clean_face": "O to 1 Al (×2); C to 2 Al and 1 Ni", "bonds_to_the_slab_Å": "none, and the nearest contact is 3.81 Å", "own_bonds_Å": {"O1–C2": 1.17, "C2–O3": 1.17}, "bader_charge_e": -0.01, "bader_charges_e": {"O1": -1.12, "C2": 2.18, "O3": -1.07}, "work_function_eV": {"the_layer_alone": 5.56, "with_it": 5.54}, "wavenumbers_cm-1": "11 23 43 58 126 634 634 1322 2353", "to_the_nearest_spectators_Å": ["O1–C(l) 3.10", "O1–C(l) 3.10", "C2–O(l) 3.24"], "structure_Å": "O1 0.00 0.00 3.44; C2 0.30 0.35 4.52; O3 0.60 0.70 5.59; C(l) -2.14 1.44 1.74; C(l) 2.08 -1.54 1.73; O(l) 2.96 1.25 2.92"}, "notes": ["CO2* is bound differently on the clean face (O to 1 Al (×2); C to 2 Al and 1 Ni), so the two faces' values are of unlike states."], "run_times": ["a search for a fragment's layers with the learned potential PET-MAD (104 atoms): 2,151 s on 16 vCPUs (AMD EPYC).", "anneals by molecular dynamics, and relaxations with a learned potential, and not DFT (80 atoms): 96 s on one shared H100.", "relaxations with a learned potential, and not DFT, 2 runs (80 to 83 atoms): 1 to 3 s each on one shared H100.", "rev-vdW-DF2 relaxation of a slab in our DFT code, 9 runs (80 to 83 atoms): 75 to 152 s each on 16 vCPUs (AMD EPYC).", "rev-vdW-DF2 single point on a slab in our DFT code, with a search for lower electronic states, 4 runs (80 to 83 atoms): 23 to 725 s each on 16 vCPUs (AMD EPYC, Intel Xeon).", "a search for a fragment's poses with the learned potential PET-MAD (67 atoms): 356 s on 16 vCPUs (AMD EPYC).", "a search for a fragment's poses among spectators with the learned potential PET-MAD (83 atoms): 244 s on 16 vCPUs (Intel Xeon).", "r²SCAN+rVV10 single point on a slab in our DFT code, with a search for lower electronic states, 2 runs (80 to 83 atoms): 148 to 169 s each on 16 vCPUs (AMD EPYC, Intel Xeon).", "optB88-vdW single point on a slab in our DFT code, with a search for lower electronic states, 2 runs (80 to 83 atoms): 31 to 58 s each on 16 vCPUs (AMD EPYC, Intel Xeon).", "RPBE single point on a slab in our DFT code, with a search for lower electronic states, 2 runs (80 to 83 atoms): 45 to 49 s each on 16 vCPUs (Intel Xeon).", "rev-vdW-DF2 force constants of an adsorbate by finite differences in our DFT code (83 atoms): 513 s on 16 vCPUs (Intel Xeon)."]}